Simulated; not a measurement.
{"formula": "FePd2Pt2", "space_group": "I4/mmm", "property": "magnetocrystalline anisotropy and orbital moments", "method": {"name": "r²SCAN with spin–orbit coupling, in the projected form, by second variation, summed by tetrahedra", "program": "dft", "known_error": "On 20 ferromagnetic metals in our tests, given their measured structures and orders, it had the measured easy direction for 16 and the anisotropy constant within a factor of two for 10, but another order can reverse its sign. r²SCAN has no unique form for spins that can tilt. On 60 random magnets with small cells, in the DFT code but with smearing, older PAW data and coarser k-meshes, the spin–orbit part in its multicollinear form, which we trust less, differed from the projected form's by a median of 21%, and had the other sign for 6. In the projected form, second variation came within 10% of self-consistent runs for 56 of the 58 of those that had both."}, "notes": ["These values belong to the calculated collinear order, which may well not be the real one, and another order would have others.", "With so heavy an element, second variation can be a third off a self-consistent result.", "The anisotropy is for 0 K, and includes the dipolar energy. We haven't tested the orbital moments against measurements.", "The remaining notes are on the crystal's structure and ground state.", "r²SCAN puts the magnetic metals Cr, Fe and Co too low in energy beside many of their compounds, so one that has been made can seem unstable, most of all where that element is among its competing phases.", "r²SCAN can give a metal moments that are too large, or that the real one lacks, and can choose the wrong order."], "caution": "The crystal's structure or ground state is in some doubt; see the notes after the results.", "values": {"anisotropy_constant_MJ_per_m3": 6.73, "anisotropy_energy_meV_per_magnetic_atom": 3.1, "easy_axis": "c", "direction_is_clear_of_the_k_point_error": true, "orbital_moments_μB": {"spins along c": {"Fe": 0.059, "Pd": 0.008, "Pt": 0.058}, "spins along a": {"Fe": 0.065, "Pd": 0.003, "Pt": 0.079}}}, "structure": {"cell": {"a": 2.738, "c": 19.484}, "sites": [["Fe", "2a", 0, 0, 0], ["Pd", "4e", 0, 0, 0.1981], ["Pt", "4e", 0, 0, 0.4073]], "relaxed_in": "r²SCAN", "starting_structure": "a calculated one from the Alexandria database"}, "ground_state": {"method": "r²SCAN", "program": "dft", "energy_above_hull_meV_per_atom": 8, "magnetic_order": "antiferromagnetic", "kind_of_order_is_decided_in_this_method": false}, "notes_on_the_results": {"notes": ["In the calculated order, spins are parallel out to 9.87 Å, and opposed in all of the Fe–Fe pairs at 9.93 Å and in all at 10.66 Å. The real crystal's pattern can be another.", "Spin–orbit coupling is added to the collinear state by second variation. In r²SCAN the spin moments within atomic spheres are Fe ±3.36, Pd ±0.09, Pt ±0.34 μB. The magnetic atoms are taken to be those of Fe.", "The easy axis is c. Spins at right angles to it, along a, cost 3.07 meV per magnetic atom more, so K = 6.73 MJ/m³, to within about 0.22 from the k-points and how they are summed.", "In meV per magnetic atom, the energy along a less that along c is made of +3.48 from spin–orbit coupling in second variation with smearing, −0.20 from removing the smearing and −0.21 from the dipolar fields between the atoms (without a sample's shape). Half the change in each element's spin–orbit energy is Fe −0.74, Pd −0.27, Pt +4.16. That splits what two elements cause together equally between them, and would add up to the first part if second order were exact.", "Orbital moments are means over a site's atoms, projected on orthogonalised (Löwdin) atomic orbitals, in second variation, and positive where parallel to the atom's spin.", "The dipolar part is summed over the spin density of the run without spin–orbit coupling. It leaves out each atom's field on itself, taking an atom to be all the points that lie nearest to it.", "In its projected form, r²SCAN sees the spin density only along the direction that is being tested, so a tilt of the spins away from that direction has no exchange field.", "The finest k-mesh has 2,592 points. The directions' energies are summed on it by tetrahedra, which have no smearing but converge more slowly with the k-mesh. The density, the spin and orbital moments and the elements' shares have a Gaussian smearing of 0.1 eV. The PAW data and the cutoff, of 627 eV, are the defaults of the DFT code.", "The remaining notes are on the crystal's structure and ground state.", "The magnetic order is undecided, since the lowest states are too close to rank with confidence."]}, "run_times": {"this_property": ["r²SCAN single point (10 atoms, 324 k-points, spin-polarised): 38 s on 4 vCPUs (Intel Xeon).", "NumPy and SciPy, dipolar sum over the spin density: 5 s on 4 vCPUs (Intel Xeon).", "r²SCAN single point with force-theorem magnetic anisotropy, continued from the converged state, 2 runs (10 atoms, 324 k-points, spin-polarised): 1.9 min and 6.7 min (2,592-point k-mesh for the non-self-consistent bands) on 4 vCPUs (Intel Xeon).", "Together these used 37 vCPU-minutes."]}}